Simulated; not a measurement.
{"reaction": "SiMe(NMe2)3 + NH3 → SiMe(NH2)(NMe2)2 + HNMe2", "what": "Exchange of NMe2 in tris(dimethylamino)(methyl)silane with NH3, in the gas", "ligands": {"Me": "methyl", "NMe2": "dimethylamido", "NH2": "amido"}, "about": "Each species is calculated as one uncharged molecule in vacuum, in its lowest form found, whatever its form in a real solid, liquid or vapour. Molecules are chosen to fill series, and some have never been made.", "series": ["Exchange of X in SiMeX3 with NH3, in the gas", "Exchange of NMe2 in Si(NMe2)3Z with NH3, in the gas", "Exchange of NMe2 in SiMe(NMe2)3 with a co-reactant, in the gas"], "method": {"program": "The DFT code, in Gaussian basis sets, with all electrons and scalar relativity (X2C).", "structures": "Shapes, conformers and spins were searched with the learned potential OrbMol-v2. The lowest few of each spin were then relaxed in PBE0-D3(BJ), which also gave the harmonic vibrations. That used x2c-TZVPPall on C and H, and the energies' basis on other atoms.", "energies": "Single points on those structures, each with a search for lower electronic states, in x2c-TZVPPall (quadruple zeta from K on) with added diffuse functions, and with no counterpoise correction. Open shells are unrestricted, and so is a singlet where that lowers it. Each species has the spin that is lowest in ωB97M-V, which is the main method. ωB97M(2) is a double hybrid.", "CCSD(T)": "On restricted Hartree–Fock orbitals, in x2c-TZVPPall, plus MP2's change on going to x2c-QZVPPall with added diffuse functions. Hf to Hg instead have cc-pwCVTZ-PP and cc-pwCVQZ-PP, with core potentials. The valence is correlated, with any shells just under it, and the rest is frozen. It isn't extrapolated to a complete basis.", "thermal_terms": "An ideal gas at 1 bar, of rigid rotors with PBE0-D3(BJ)'s unscaled harmonic vibrations. The entropy of modes under about 100 cm⁻¹ is damped by Grimme's formula. Only one conformer counts, so entropies and free energies of floppy molecules are rough. All the methods share these terms, and the spin–orbit shift.", "charges_and_bond_orders": "Intrinsic charges and spin populations come from the DFT code's own form of intrinsic atomic orbitals, and bond orders are Wiberg–Mayer indices in similar orbitals.", "spin_orbit_coupling": "Only degenerate radicals' first-order lowering is counted, from their PBE0 orbitals, or for a free atom from the DFT code's built-in PBE atom."}, "check_against_measurements": "This reaction counts as unchecked, as the check had too few cases like it. On 30 measured exchange enthalpies (nearly all the mean, per ligand, of replacing all of a centre's halides, methyls or hydrides with HF or water), ωB97M-V is off by a mean of 5 kJ/mol (11%), and passes the marks that were set beforehand.", "check_of_the_search": "Of 139 random reactions that were searched again, with 2.5 times the effort and other random starts, 0 of 263 species and 2 of 32 saddles came out over 4 kJ/mol lower. The largest fall in a barrier was 41 kJ/mol (13%). The reaction enthalpies moved by a mean of 0.1 kJ/mol (0.04%). That leaves out 1 whose repeat hadn't ended.", "products_less_reactants": {"enthalpy_at_298_K_kJ_per_mol": {"ωB97M-V": 6.0, "PBE0-D3(BJ)": 4.9, "r²SCAN-D4": 3.6, "ωB97M(2)": 5.5, "CCSD(T)": 6.4}, "agreement": "The 5 values leave its sign open, as at least one is within 4 kJ/mol of zero. They span 3 kJ/mol, or 47% of ωB97M-V's.", "its_parts_kJ_per_mol": {"ωB97M-V electronic energy": 4.6, "spin–orbit shift": 0.0, "PBE0-D3(BJ) zero-point energy": 5.3, "heating to 298 K": -3.8}, "PBE0-D3(BJ)_entropy_at_298_K_J_per_mol_K": 30, "ωB97M-V_Gibbs_energy_at_1_bar_kJ_per_mol": {"298 K": -3, "500 K": -10, "700 K": -18}, "D3(BJ)_dispersion's_part_of_PBE0's_value_kJ_per_mol": 12.1}, "barrier": {"path": "One step, in the reactant's spin, in which one molecule of the co-reactant binds to the centre, and passes a hydrogen to the leaving ligand's donor atom. No other mechanism was searched, and one may be faster. Any complex of the two reactants isn't calculated here. Where a Lewis acid meets a base such as NH3 or H2O, the barrier from their complex can be higher by 100 kJ/mol or more.", "search": "It's the lowest found in 32 tries with the learned potential OrbMol-v2, refined in PBE0-D3(BJ). Only the potential's own saddle, which lies close by, was followed downhill to both sides.", "check_against_measurements": "This kind of step is unchecked, as the check had no such case. A check on 9 measured activation energies (of β-hydride elimination from alkyls of B, Al and Ga, and of the decay of SiH4, Si2H6 and GeH4) missed its marks, as only 5 gave a saddle in PBE0. With ωB97M-V added for such saddles, 9 of the same cases give one, and ωB97M-V is off by a mean of 10 kJ/mol (6.3%), and most on Si2H6, whose saddle lies under its products. Its changes between like molecules are 83% off, and too few are clear for a verdict.", "from_the_separate_reactants_to_the_saddle_without_tunnelling": {"enthalpy_at_298_K_kJ_per_mol": {"ωB97M-V": 150.9, "PBE0-D3(BJ)": 141.3, "r²SCAN-D4": 138.0, "ωB97M(2)": 151.6, "CCSD(T)": 150.3}, "agreement": "The 5 values agree on its sign. They span 14 kJ/mol, or 9% of ωB97M-V's.", "its_parts_kJ_per_mol": {"ωB97M-V electronic energy": 155.3, "spin–orbit shift": 0.0, "PBE0-D3(BJ) zero-point energy": 3.1, "heating to 298 K": -7.5}, "PBE0-D3(BJ)_entropy_at_298_K_J_per_mol_K": -173, "ωB97M-V_Gibbs_energy_at_1_bar_kJ_per_mol": {"298 K": 202, "500 K": 236, "700 K": 268}, "D3(BJ)_dispersion's_part_of_PBE0's_value_kJ_per_mol": -17.2}, "saddle_in_PBE0-D3(BJ)": {"imaginary_wavenumber_cm⁻¹": 893, "breaking": [{"bond": "N–H", "length_Å": 1.379, "order": 0.36}, {"bond": "Si–N", "length_Å": 1.928, "order": 0.54}], "forming": [{"bond": "N–H", "length_Å": 1.186, "order": 0.49}, {"bond": "Si–N", "length_Å": 2.073, "order": 0.43}], "moving_hydrogen's_intrinsic_charge_e": 0.31, "centre's_intrinsic_charge_e": 1.37, "atoms_Å": "Si 0.000 0.000 0.000; C -1.673 -0.189 -0.863; H -2.475 -0.122 -0.123; H -1.755 -1.180 -1.318; H -1.863 0.564 -1.625; C 1.358 -2.441 -0.470; N 1.376 -1.003 -0.375; C 2.669 -0.489 -0.749; H 1.742 -2.759 -1.448; H 1.993 -2.922 0.291; H 0.350 -2.833 -0.367; H 2.931 -0.750 -1.784; H 3.455 -0.908 -0.105; H 2.703 0.592 -0.655; C 0.581 1.458 -2.265; N 0.518 1.506 -0.828; C 1.268 2.625 -0.345; H 0.116 2.346 -2.719; H 1.618 1.416 -2.636; H 0.068 0.579 -2.657; H 2.317 2.622 -0.694; H 0.836 3.577 -0.691; H 1.300 2.661 0.740; C 0.989 0.858 2.600; N -0.177 0.838 1.728; C -1.047 1.991 1.881; H 0.677 0.923 3.647; H 1.655 1.698 2.391; H 1.557 -0.063 2.462; H -1.385 2.069 2.920; H -0.548 2.924 1.611; H -1.919 1.881 1.238; N -0.706 -1.444 1.309; H -0.692 -0.212 1.927; H -0.068 -2.125 1.697; H -1.557 -1.927 1.061"}}, "rates": {"method": "Transition-state theory for this one path, with no tunnelling or recrossing, for a free precursor molecule in 100 Pa of the co-reactant. It's capped where the step or its reverse would outrun the collisions of hard spheres 5 Å across. Where the two bind by over about 90 kJ/mol, most of the precursor can be held as their complex, and reacts more slowly than this. It's the forward rate alone, in the high-pressure limit, so a small molecule at a reactor's pressure can be far slower, and a surface far faster. The rates aren't checked against measurements, and an error of 10 kJ/mol changes one 8-fold at 300 °C. The methods share their entropies, whose error can be tenfold too, and isn't in the spread.", "200 °C": {"log10_of_the_rate_per_s": {"ωB97M-V": -15.6, "PBE0-D3(BJ)": -14.5, "r²SCAN-D4": -14.1, "ωB97M(2)": -15.6, "CCSD(T)": -15.5}, "spread_across_methods_in_powers_of_ten": 1.5, "in_ωB97M-V": {"set_by": "the saddle", "ΔH_kJ_per_mol": 151, "log10_of_the_prefactor_of_exp(−ΔH/RT)_per_s": 1.1}}, "300 °C": {"log10_of_the_rate_per_s": {"ωB97M-V": -12.5, "PBE0-D3(BJ)": -11.6, "r²SCAN-D4": -11.3, "ωB97M(2)": -12.6, "CCSD(T)": -12.4}, "spread_across_methods_in_powers_of_ten": 1.2, "in_ωB97M-V": {"set_by": "the saddle", "ΔH_kJ_per_mol": 152, "log10_of_the_prefactor_of_exp(−ΔH/RT)_per_s": 1.3}}, "400 °C": {"log10_of_the_rate_per_s": {"ωB97M-V": -10.3, "PBE0-D3(BJ)": -9.6, "r²SCAN-D4": -9.3, "ωB97M(2)": -10.4, "CCSD(T)": -10.3}, "spread_across_methods_in_powers_of_ten": 1.1, "in_ωB97M-V": {"set_by": "the saddle", "ΔH_kJ_per_mol": 153, "log10_of_the_prefactor_of_exp(−ΔH/RT)_per_s": 1.5}}}, "species": [{"species": "SiMe(NMe2)3", "name": "tris(dimethylamino)(methyl)silane", "formula": "C7H21N3Si", "spin": "singlet", "starts_relaxed": {"by the learned potential": 32, "by DFT, until clearly higher": 2}, "in_PBE0-D3(BJ)": {"bonds_to_the_centre": [{"ligand": "Me", "count": 1, "distances_Å": {"Si–C": 1.869}, "bond_order": 0.84, "relaxed_force_constant_N_per_m": 281, "ligand's_intrinsic_charge_e": -0.31}, {"ligand": "NMe2", "count": 3, "distances_Å": {"Si–N": 1.723}, "bond_order": 0.82, "relaxed_force_constant_N_per_m": 407, "ligand's_intrinsic_charge_e": -0.37}], "angles_degrees": {"C–Si–N": [109], "N–Si–N": [110]}, "centre's_charge_e": {"intrinsic": 1.43, "Bader": 3.09}, "dipole_moment_D": 0.22, "highest_filled_level_eV": -5.94, "orbital_gap_eV": 5.69, "zero_point_energy_kJ_per_mol": 749.2, "entropy_at_298_K_J_per_mol_K": 527, "strongest_harmonic_infrared_bands_[cm⁻¹,km/mol]": [[1021, 374], [1245, 217], [1329, 227], [2968, 517], [3012, 340]], "atoms_Å": "Si 0.000 0.000 0.000; C -1.646 -0.765 -0.445; H -1.889 -1.595 0.221; H -1.639 -1.151 -1.466; H -2.454 -0.035 -0.373; C 1.135 -2.482 0.464; N 1.240 -1.187 -0.154; C 2.567 -0.882 -0.616; H 1.418 -3.280 -0.235; H 1.787 -2.576 1.346; H 0.113 -2.674 0.792; H 2.907 -1.620 -1.354; H 3.305 -0.880 0.202; H 2.588 0.100 -1.088; C 0.233 1.178 -2.494; N 0.323 1.316 -1.065; C 0.996 2.517 -0.650; H -0.315 2.018 -2.941; H 1.224 1.145 -2.972; H -0.290 0.260 -2.764; H 2.033 2.564 -1.017; H 0.480 3.409 -1.027; H 1.024 2.579 0.438; C -1.119 1.420 2.097; N -0.058 0.571 1.625; C 1.069 0.518 2.518; H -0.792 2.462 2.226; H -1.501 1.077 3.067; H -1.954 1.424 1.395; H 1.527 1.507 2.671; H 0.772 0.143 3.506; H 1.835 -0.148 2.122"}}, {"species": "NH3", "name": "ammonia", "formula": "H3N", "smiles": "N", "spin": "singlet"}, {"species": "SiMe(NH2)(NMe2)2", "name": "aminobis(dimethylamino)(methyl)silane", "formula": "C5H17N3Si", "spin": "singlet", "starts_relaxed": {"by the learned potential": 32, "by DFT, until clearly higher": 3}, "in_PBE0-D3(BJ)": {"bonds_to_the_centre": [{"ligand": "Me", "count": 1, "distances_Å": {"Si–C": 1.868}, "bond_order": 0.83, "relaxed_force_constant_N_per_m": 286, "ligand's_intrinsic_charge_e": -0.32}, {"ligand": "NH2", "count": 1, "distances_Å": {"Si–N": 1.726}, "bond_order": 0.85, "relaxed_force_constant_N_per_m": 368, "ligand's_intrinsic_charge_e": -0.38}, {"ligand": "NMe2", "count": 2, "distances_Å": {"Si–N": 1.725}, "bond_order": 0.82, "relaxed_force_constant_N_per_m": 388, "ligand's_intrinsic_charge_e": -0.37}], "angles_degrees": {"C–Si–N": [105, 108, 116], "N–Si–N": [105, 118]}, "centre's_charge_e": {"intrinsic": 1.44, "Bader": 3.08}, "dipole_moment_D": 0.81, "highest_filled_level_eV": -5.99, "orbital_gap_eV": 5.7, "zero_point_energy_kJ_per_mol": 602.0, "entropy_at_298_K_J_per_mol_K": 478, "strongest_harmonic_infrared_bands_[cm⁻¹,km/mol]": [[882, 121], [1023, 218], [1328, 144], [2971, 339], [3014, 214]], "atoms_Å": "Si 0.000 0.000 0.000; C 1.154 -0.322 -1.433; H 1.010 -1.306 -1.887; H 2.185 -0.273 -1.075; H 1.037 0.430 -2.216; N 0.300 -1.275 1.125; H 0.501 -2.198 0.778; H -0.219 -1.327 1.986; C -2.694 0.466 0.257; N -1.597 0.173 -0.630; C -2.030 -0.390 -1.881; H -3.276 -0.433 0.511; H -3.388 1.184 -0.199; H -2.326 0.904 1.186; H -1.184 -0.568 -2.543; H -2.562 -1.345 -1.751; H -2.717 0.293 -2.397; C 1.302 1.550 1.911; N 0.286 1.443 0.893; C -0.159 2.731 0.423; H 2.178 2.112 1.557; H 0.916 2.076 2.794; H 1.635 0.561 2.221; H -0.912 2.612 -0.357; H -0.603 3.315 1.239; H 0.669 3.326 0.012"}}, {"species": "HNMe2", "name": "dimethylamine", "formula": "C2H7N", "smiles": "CNC", "spin": "singlet"}], "run_times": ["search over shapes, conformers and spins, with the learned potential OrbMol-v2, 4 runs (4 to 32 atoms): 11 to 100 s each on 4 vCPUs (AMD EPYC).", "PBE0-D3(BJ) relaxations and vibrations, in the DFT code (32 atoms): 95 s on 16 vCPUs (AMD EPYC).", "single points in four functionals, with PBE0's charges and bond orders, in the DFT code, 2 runs (32 to 36 atoms): 83 to 108 s each on 16 vCPUs (AMD EPYC).", "PBE0-D3(BJ) relaxations and vibrations, in the DFT code, 2 runs (4 to 10 atoms): 7 to 17 s each on 4 vCPUs (AMD EPYC).", "single points in four functionals, with PBE0's charges and bond orders, in the DFT code, 2 runs (4 to 10 atoms): 15 to 28 s each on 4 vCPUs (AMD EPYC).", "PBE0-D3(BJ) relaxations and vibrations, in the DFT code (26 atoms): 117 s on 8 vCPUs (AMD EPYC).", "single points in four functionals, with PBE0's charges and bond orders, in the DFT code (26 atoms): 113 s on 8 vCPUs (AMD EPYC).", "CCSD(T) in a triple-zeta basis, and MP2 in a quadruple-zeta one, in the DFT code, 2 runs (32 to 36 atoms): 44 to 76 s each on one H200.", "CCSD(T) in a triple-zeta basis, and MP2 in a quadruple-zeta one, in the DFT code (4 atoms): 3 s on 4 vCPUs (AMD EPYC).", "CCSD(T) in a triple-zeta basis, and MP2 in a quadruple-zeta one, in the DFT code (26 atoms): 429 s on 32 vCPUs (AMD EPYC).", "CCSD(T) in a triple-zeta basis, and MP2 in a quadruple-zeta one, in the DFT code (10 atoms): 11 s on 8 vCPUs (AMD EPYC).", "search for the saddle point, with the learned potential OrbMol-v2 (36 atoms): 874 s on 4 vCPUs (Intel Xeon).", "PBE0-D3(BJ) saddle search and vibrations, in the DFT code (36 atoms): 118 s on 16 vCPUs (AMD EPYC)."]}